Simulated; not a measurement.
{"material": "amorphous SiO₂/largely crystalline HfO₂ with an oxide layer of 75% Gd and 25% Ra", "family": "dipole layers between amorphous silica and largely crystalline hafnia", "design": {"dopant": "Gd", "codopant": "Ra", "share": 25}, "added_cations_1e14_per_cm2": {"Gd": 5.44, "Ra": 1.81}, "method": "Learned potentials made this structure. NEP89 quenched the two films, and PET-MAD relaxed them, and then, with every mass set to 25 u, melted the middle of the stack at 5000 K, held it at 3200 K for 4.5 ps, cooled it to 1400 K in 9 ps and then to 100 K, and relaxed it. r²SCAN in VASP at 420 eV (PAW, Γ point, dipole correction) then relaxed it for up to 12 steps, towards 0.12 eV/Å. Atoms tagged 0 stayed where the potentials put them, and those tagged 2 moved as one body. A threshold shift is the vacuum step of a blank, which is the same stack with a layer of HfO₂, less this stack's. The learned potential is poor for open 4f shells, so it melted Y in place of Gd, and only the DFT relaxation tells the two apart. There Gd is trivalent, with its 4f electrons held in the core, so their levels are left out of the gap. Our DFT code has no PAW file of Eu, Gd or Yb with 4f in the core, so VASP calculated these cells. The undoped ones are our DFT code's.", "check_against_measurements": "This method missed its check: for six elements, differences between mean shifts were 0.32 V off, where 0.25 was allowed and predicting no change gives 0.44. That supports a large change's direction, and not its size. The other quantities are unchecked. Measured with Gd alone, in other stacks: about −0.35 V from a cap of unknown dose, though +0.11 V without the gate's silicon overlayer (Caraveo-Frescas et al., Applied Physics Letters, 2012). No measured shift was compared for Ra.", "limits": "There is no silicon channel, gate metal or fixed charge, and the layer was put at the interface by hand. The potentials have no explicit long-range electrostatics. PET-MAD's energies favour large dipoles more than r²SCAN's do, so it probably exaggerates differences between layers. The slab's free faces can set its gap. The melt's height is fixed by an assumed volume for each oxide, which the added thickness mostly repeats.", "note": "This is one small glass. Its step scatters from glass to glass by 0.6 to 1.2 V, depending on the layer, so only the mean of many is a prediction. A state's shares are of its weight inside VASP's PAW spheres, and another division would give other shares.", "zero_of_the_shifts": "The blank only adds HfO₂ to HfO₂, which should shift nothing, yet its vacuum step lies 0.26 ± 0.05 V from that of the stack with no layer, for an unknown cause. So the zero of these shifts is unsure by about that much, and those from the blank were mostly more negative than the measured ones.", "threshold_shift_of_all_cells_V": {"mean": -0.665, "standard_error": 0.073, "cells": 128, "mean_from_the_stack_with_no_layer": -0.4}, "r2SCAN": {"vacuum_step_hafnia_less_silica_eV": -0.849, "slab_gap_eV": 4.122, "highest_filled_state_shares": {"O": 0.9, "Si": 0.0, "Hf": 0.04, "Gd": 0.04, "Ra": 0.02}, "lowest_empty_state_shares": {"O": 0.15, "Si": 0.0, "Hf": 0.85, "Gd": 0.0, "Ra": 0.0}, "threshold_shift_V": -1.012, "largest_force_left_eV_per_angstrom": 0.083, "dopants": {"Gd": {"effective_coordination_number": 5.02, "oxygen_bond_angstrom": 2.256, "share_of_its_oxygens_on_Si": 0.52, "share_of_its_oxygens_on_Hf": 0.59}, "Ra": {"effective_coordination_number": 5.1, "oxygen_bond_angstrom": 2.746, "share_of_its_oxygens_on_Si": 0.17, "share_of_its_oxygens_on_Hf": 0.92}}, "Si_O_Si_bridges": 42, "oxygens_on_one_Si": 12, "O_O_bonds": 0}, "structure_from_the_learned_potentials": {"cell_angstrom": [10.5, 10.5, 29.0], "elements": "O O O O Si O Si O O O O O Si O O Si Si Si O Si Si O O O Si O Si O O Si O O O Si O O O O O Si Si O O Si O O O O O Si Si O O O O O O Si Si O Si O O O Si Si O O Si O O Si O Hf Hf O O O O O O O O O O O O Hf O O Hf Hf O O O Hf Hf O O Hf O Hf Hf O Hf Hf Hf Hf O O Hf O Hf O O O O O O O O O O Hf O O O O Hf Hf Hf Hf O O O O Hf O Hf O O Hf O O Gd O Ra Ra Gd Gd O O O O Gd O O Gd O O O O Gd", "tags": "0100111100100001010001101111000100100000111011001000101111110001101011012121122222111221122212221112111211211122221211112111212221121222222121111111111111111111111", "positions_angstrom": [[7.958, 3.794, 7.406], [6.245, 8.801, 9.894], [5.118, 6.359, 5.106], [9.864, 5.05, 5.856], [2.877, 9.732, 9.319], [0.678, 2.874, 9.488], [1.379, 2.776, 12.706], [8.375, 4.297, 11.322], [9.252, 0.925, 7.558], [0.346, 1.408, 5.425], [5.368, 0.663, 11.053], [6.62, 9.999, 7.42], [1.799, 3.466, 8.369], [5.679, 4.941, 7.195], [5.818, 0.955, 5.247], [0.492, 7.484, 11.65], [1.825, 1.175, 6.102], [6.394, 7.112, 10.969], [1.164, 7.209, 6.313], [4.845, 2.131, 5.798], [5.746, 4.946, 5.562], [6.431, 3.381, 9.497], [7.6, 9.794, 11.939], [1.703, 10.051, 6.108], [0.623, 2.554, 15.788], [7.053, 7.035, 12.411], [9.482, 4.824, 12.422], [5.987, 3.496, 12.031], [5.318, 7.782, 7.436], [0.31, 5.913, 6.887], [3.46, 8.271, 5.761], [2.904, 2.88, 12.31], [8.858, 8.914, 8.587], [5.643, 9.071, 8.369], [2.243, 0.726, 9.636], [2.117, 8.838, 8.187], [7.311, 4.863, 5.098], [4.976, 3.59, 5.046], [1.847, 2.175, 7.39], [2.095, 8.552, 6.588], [9.241, 7.45, 9.183], [6.007, 5.606, 10.445], [7.611, 0.542, 9.653], [9.296, 1.217, 5.928], [8.765, 4.835, 13.88], [3.181, 3.592, 9.155], [4.357, 10.012, 8.687], [9.771, 6.56, 7.913], [7.941, 6.978, 9.983], [6.4, 3.652, 7.879], [5.002, 7.804, 5.836], [8.697, 2.614, 5.352], [0.075, 7.69, 10.109], [8.28, 0.032, 5.379], [10.115, 0.346, 9.937], [8.562, 1.869, 13.723], [0.348, 3.974, 12.385], [8.908, 0.007, 8.837], [6.65, 10.294, 10.757], [2.872, 9.097, 10.771], [6.719, 10.214, 5.783], [3.318, 1.574, 5.524], [5.481, 2.404, 7.308], [9.915, 6.356, 12.166], [0.84, 1.406, 10.117], [8.514, 4.124, 5.91], [0.1, 8.75, 12.616], [6.064, 8.851, 5.158], [6.8, 4.277, 10.862], [4.768, 7.5, 11.449], [1.253, 4.799, 7.62], [3.348, 8.058, 11.958], [6.364, 2.368, 22.13], [9.118, 9.326, 19.818], [7.828, 2.366, 23.523], [7.399, 10.32, 17.137], [9.935, 4.178, 20.152], [1.111, 5.869, 22.133], [1.111, 9.373, 22.13], [1.114, 2.372, 22.14], [9.086, 9.382, 21.932], [3.875, 7.622, 23.889], [10.325, 7.625, 20.269], [7.756, 7.024, 15.582], [0.038, 4.032, 16.112], [6.681, 4.114, 23.952], [3.838, 9.383, 21.934], [1.073, 0.43, 17.982], [2.59, 3.866, 19.665], [3.873, 4.12, 23.9], [5.251, 7.617, 22.424], [7.833, 5.865, 23.522], [6.448, 1.747, 15.339], [1.436, 7.621, 23.942], [9.089, 2.369, 21.941], [5.245, 0.619, 22.422], [6.326, 4.036, 17.871], [7.831, 7.827, 19.529], [8.887, 9.79, 14.446], [10.495, 0.622, 22.425], [5.078, 0.66, 20.318], [9.151, 5.652, 15.886], [3.791, 9.532, 19.736], [6.686, 7.616, 23.948], [3.811, 5.671, 19.722], [6.398, 0.762, 18.558], [7.833, 9.37, 23.519], [3.876, 2.417, 19.827], [2.674, 0.935, 19.192], [0.032, 2.192, 18.501], [2.583, 5.869, 23.519], [6.36, 9.368, 22.134], [2.582, 2.37, 23.527], [9.121, 4.12, 23.896], [5.098, 4.082, 20.321], [1.429, 0.618, 23.951], [10.034, 1.396, 16.135], [9.917, 6.084, 17.908], [2.06, 9.096, 18.951], [7.586, 2.518, 18.54], [9.12, 0.618, 23.897], [1.995, 6.176, 19.049], [5.033, 2.324, 18.096], [8.92, 6.083, 19.799], [6.678, 0.619, 23.948], [2.008, 7.351, 16.52], [3.871, 0.622, 23.896], [1.432, 4.122, 23.954], [10.498, 7.621, 22.42], [9.123, 2.174, 19.837], [1.005, 7.617, 18.116], [10.497, 4.118, 22.428], [10.287, 6.937, 14.922], [9.088, 5.871, 21.936], [9.125, 7.622, 23.889], [3.84, 5.866, 21.936], [2.582, 9.373, 23.517], [3.838, 2.374, 21.942], [5.245, 4.115, 22.427], [7.827, 0.416, 19.912], [6.362, 5.864, 22.137], [8.23, 0.757, 15.544], [4.561, 7.625, 20.085], [10.344, 0.529, 20.331], [8.53, 7.766, 13.687], [7.386, 5.254, 18.951], [3.913, 0.938, 15.674], [6.16, 7.64, 17.443], [9.409, 0.277, 12.524], [1.452, 8.438, 14.8], [4.888, 9.872, 18.095], [1.196, 2.322, 14.259], [0.767, 1.51, 11.776], [2.025, 7.009, 11.895], [4.312, 2.54, 10.698], [7.284, 4.376, 16.165], [1.892, 2.364, 16.805], [0.928, 4.192, 18.324], [10.156, 9.364, 18.08], [4.771, 5.372, 17.987], [3.216, 8.686, 13.443], [1.734, 10.14, 16.26], [7.058, 3.366, 14.063]]}, "structure_after_r2SCAN": {"cell_angstrom": [10.5, 10.5, 29.0], "elements": "O O O O Si O Si O O O O O Si O O Si Si Si O Si Si O O O Si O Si O O Si O O O Si O O O O O Si Si O O Si O O O O O Si Si O O O O O O Si Si O Si O O O Si Si O O Si O O Si O Hf Hf O O O O O O O O O O O O Hf O O Hf Hf O O O Hf Hf O O Hf O Hf Hf O Hf Hf Hf Hf O O Hf O Hf O O O O O O O O O O Hf O O O O Hf Hf Hf Hf O O O O Hf O Hf O O Hf O O Gd O Ra Ra Gd Gd O O O O Gd O O Gd O O O O Gd", "tags": "0100111100100001010001101111000100100000111011001000101111110001101011012121122222111221122212221112111211211122221211112111212221121222222121111111111111111111111", "positions_angstrom": [[7.958, 3.794, 7.406], [6.303, 8.835, 9.837], [5.118, 6.359, 5.106], [9.864, 5.05, 5.856], [2.896, 9.703, 9.323], [0.677, 2.85, 9.472], [1.509, 2.6, 12.692], [8.533, 4.105, 11.233], [9.252, 0.925, 7.558], [0.346, 1.408, 5.425], [5.414, 0.571, 11.116], [6.62, 9.999, 7.42], [1.799, 3.466, 8.369], [5.679, 4.941, 7.195], [5.818, 0.955, 5.247], [0.599, 7.333, 11.581], [1.825, 1.175, 6.102], [6.483, 6.945, 10.971], [1.164, 7.209, 6.313], [4.845, 2.131, 5.798], [5.746, 4.946, 5.562], [6.493, 3.263, 9.462], [7.709, 9.714, 11.867], [1.703, 10.051, 6.108], [0.778, 2.195, 15.716], [7.041, 6.912, 12.452], [9.619, 4.638, 12.361], [6.126, 3.321, 12.004], [5.318, 7.782, 7.436], [0.31, 5.913, 6.887], [3.46, 8.271, 5.761], [3.036, 2.771, 12.32], [8.858, 8.914, 8.587], [5.643, 9.071, 8.369], [2.273, 0.698, 9.6], [2.117, 8.838, 8.187], [7.311, 4.863, 5.098], [4.976, 3.59, 5.046], [1.847, 2.175, 7.39], [2.095, 8.552, 6.588], [9.254, 7.457, 9.18], [6.165, 5.433, 10.435], [7.63, 0.57, 9.652], [9.296, 1.217, 5.928], [8.859, 4.659, 13.786], [3.184, 3.592, 9.146], [4.357, 10.012, 8.687], [9.771, 6.56, 7.913], [7.964, 6.975, 10.002], [6.4, 3.652, 7.879], [5.002, 7.804, 5.836], [8.697, 2.614, 5.352], [0.099, 7.675, 10.084], [8.28, 0.032, 5.379], [10.153, 0.307, 9.892], [8.756, 1.674, 13.772], [0.503, 3.825, 12.415], [8.907, 0.009, 8.836], [6.708, 10.239, 10.743], [2.93, 9.048, 10.767], [6.719, 10.214, 5.783], [3.318, 1.574, 5.524], [5.481, 2.404, 7.308], [10.039, 6.162, 12.029], [0.867, 1.37, 10.071], [8.514, 4.124, 5.91], [0.259, 8.546, 12.617], [6.064, 8.851, 5.158], [6.94, 4.093, 10.841], [4.842, 7.354, 11.212], [1.253, 4.799, 7.62], [3.457, 7.899, 11.834], [6.546, 1.996, 21.966], [9.26, 8.977, 19.667], [8.01, 1.994, 23.358], [7.623, 9.94, 17.077], [10.122, 3.804, 20.024], [1.292, 5.496, 21.969], [1.293, 9.001, 21.965], [1.295, 1.999, 21.975], [9.268, 9.009, 21.768], [4.057, 7.25, 23.724], [10.5, 7.275, 20.126], [7.994, 6.726, 15.566], [0.143, 3.662, 15.987], [6.863, 3.742, 23.788], [4.02, 9.01, 21.769], [1.269, 0.06, 17.894], [2.81, 3.52, 19.542], [4.055, 3.748, 23.735], [5.433, 7.244, 22.259], [8.015, 5.493, 23.357], [6.609, 1.458, 15.362], [1.618, 7.249, 23.777], [9.271, 1.997, 21.776], [5.427, 0.246, 22.258], [6.5, 3.671, 17.793], [8.025, 7.455, 19.39], [8.935, 9.551, 14.392], [10.677, 0.249, 22.26], [5.271, 0.298, 20.175], [9.35, 5.343, 15.826], [3.984, 9.176, 19.588], [6.868, 7.244, 23.784], [4.011, 5.308, 19.586], [6.558, 0.407, 18.424], [8.015, 8.998, 23.354], [4.06, 2.048, 19.684], [2.858, 0.576, 19.094], [0.218, 1.818, 18.391], [2.765, 5.496, 23.354], [6.542, 8.996, 21.969], [2.764, 1.998, 23.363], [9.302, 3.748, 23.732], [5.305, 3.703, 20.171], [1.611, 0.246, 23.787], [10.247, 0.992, 16.071], [10.102, 5.728, 17.811], [2.248, 8.753, 18.828], [7.784, 2.138, 18.369], [9.302, 0.246, 23.733], [2.197, 5.846, 18.995], [5.216, 1.972, 17.982], [9.076, 5.731, 19.666], [6.86, 0.246, 23.783], [2.142, 6.96, 16.477], [4.053, 0.249, 23.731], [1.614, 3.75, 23.789], [10.68, 7.249, 22.256], [9.297, 1.81, 19.689], [1.172, 7.26, 18.087], [10.679, 3.746, 22.263], [10.486, 6.588, 14.82], [9.27, 5.499, 21.772], [9.307, 7.25, 23.725], [4.022, 5.494, 21.772], [2.764, 9.001, 23.353], [4.02, 2.001, 21.777], [5.427, 3.743, 22.263], [7.992, 0.067, 19.784], [6.544, 5.492, 21.972], [8.383, 0.485, 15.555], [4.756, 7.264, 19.932], [10.51, 0.158, 20.186], [8.68, 7.501, 13.683], [7.556, 4.861, 18.884], [4.058, 0.657, 15.435], [6.262, 7.273, 17.3], [9.562, 0.08, 12.524], [1.663, 8.104, 14.762], [5.06, 9.531, 17.963], [1.326, 1.988, 14.179], [0.874, 1.404, 11.715], [2.144, 6.849, 11.709], [4.382, 2.459, 10.649], [7.479, 4.101, 16.115], [2.069, 2.062, 16.701], [1.13, 3.847, 18.207], [10.358, 9.008, 17.973], [4.923, 4.968, 17.848], [3.429, 8.412, 13.362], [1.943, 9.809, 16.173], [7.182, 3.111, 14.057]]}, "run_times": ["melt and quench of 2 cells with the learned potential PET-MAD, 64 runs (163 atoms): 2,218 to 5,334 s each on 4 vCPUs (AMD EPYC, Intel Xeon).", "r²SCAN relaxation in VASP, 128 runs (163 atoms): 1,166 to 4,806 s each on 16 vCPUs (AMD EPYC, Intel Xeon).", "HSE06 single point in VASP, 4 runs (163 atoms): 1,309 to 2,585 s each on 16 vCPUs (AMD EPYC, Intel Xeon)."]}